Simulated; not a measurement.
{"formula": "TiWNi6", "space_group": "P-6m2", "property": "optical response and colour of a metal", "method": {"name": "r²SCAN", "program": "dft", "known_error": "In our tests on 21 metals, its reflectance near 633 nm missed the measured one by 4 percentage points in the median, but by 19 to 28 in copper, TiN and AuAl₂, and in an earlier test by 38 in VN."}, "notes": ["The spectrum is that of independent particles, without local fields or spin–orbit coupling. The free electrons' damping isn't calculated, but taken as 0.1 eV. The transitions between bands are smeared by 0.1 eV, and their lifetimes, which would smooth peaks and dips, are left out.", "A reflectance is a flat surface's at normal incidence, and the colour is that of its mirror reflection in daylight. They and ε are means over polarisations. The film is free-standing and has that mean ε, and the sunlight is AM1.5G. The sphere is far smaller than the wavelength, and a value for a range is a mean over photon energy.", "The lowest plasmon is taken as the first energy at which ε₁ rises through zero with an ε₂ under 2, or under 5 if that zero is sharp. The strongest peak of energy loss can lie far higher. Over 8 eV ε₁ often grazes zero, so the plasmon can be many eV wide, and another zero could have counted. Its energy hasn't been tested against measurement."], "values": {"unscreened_plasma_energy_of_free_electrons_eV": 3.13, "polarisation_of_plasmon_and_onset": "none, as they are those of the mean ε", "lowest_plasmon_eV": 15.52, "interband_onset_eV": null, "reflectance_percent": {"450 nm": 65, "550 nm": 66, "633 nm": 64, "650 nm": 64}, "permittivity_at_633_nm": {"ε1": 7.0, "ε2": 45}, "interband_ε2": {"0.5 eV": 37, "0.75 eV": 35, "1 eV": 39, "1.25 eV": 41, "1.5 eV": 43, "2 eV": 44, "3 eV": 25, "5 eV": 8.5}, "colour_CIELAB": {"L*": 84, "a*": -1, "b*": 0, "C*": 1}, "sunlight_absorbed_by_an_opaque_piece_percent": 37, "daylight_through_a_10_nm_film_percent": 9, "width_of_hyperbolic_range_eV": 0.0, "absorption_of_a_small_sphere_in_water_um2_per_um3": {"400 to 700 nm": 7.5, "700 to 1350 nm": 2.4}, "mean_interband_ε2_from_800_to_2500_nm": 40}, "structure": {"cell": {"a": 5.02, "c": 4.214}, "sites": [["Ti", "1a", 0, 0, 0], ["W", "1d", "1/3", "2/3", 0.5], ["Ni", "3j", 0.501, 0.499, 0], ["Ni", "3k", 0.8299, 0.1701, 0.5]], "relaxed_in": "r²SCAN", "starting_structure": "a calculated one, made by putting other elements into a structure from the Materials Project or the Crystallography Open Database and relaxing it with the learned potential PET-OMat"}, "ground_state": {"method": "r²SCAN", "program": "dft", "energy_above_hull_meV_per_atom": 23, "magnetic_order": "none"}, "notes_on_the_results": {"notes": ["The mean ε₁ first rises through zero at 0.38 eV, but with an ε₂ of 52 that is too damped to count as a plasmon. The lowest zero that is sharp, or has little loss, is the plasmon at 15.52 eV.", "Up to 8 eV, the mean ε₂ of the transitions between bands has local peaks of 43 at 0.6 eV and 47 at 1.9 eV. It is already over 1 at 0.3 eV, the lowest energy that is looked at, so no onset is given. A clear window, in which it stays under 1 just above the plasmon, is looked for only where the plasmon lies under 5 eV.", "At 633 nm, by axis, ε is 13 + 46i across c and −5.3 + 44i along c. Depending on the polarisation, it reflects 63% across c and 67% along c, a contrast of 4 points.", "The absorption of a small sphere of it in water has no strong, clear peak between 0.5 and 5 eV, but rises to 58 μm² per μm³ by 5 eV. The sphere's plasmon needs ε₁ near −3.5 and a small ε₂.", "From 1.90 eV to 2.20 eV, ε₁ is negative for one polarisation and positive for another, and that is the widest of several such stretches. But to count as hyperbolic it has to be larger in size than ε₂ in both, and no such range is 0.05 eV wide. Within that stretch it comes nearest at 2.00 eV, where ε is 12 + 46i across c and −5.7 + 39i along c."]}, "run_times": {"this_property": ["r²SCAN single point with independent-particle optics (8 atoms, 810 k-points, 139 bands, k·p interpolation between the k-points): 1.9 min on 4 vCPUs (AMD EPYC)."]}}